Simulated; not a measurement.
{"formula": "Ca2Cr2O7", "space_group": "P-1", "property": "infrared spectrum", "method": {"name": "PBEsol+U (U = 2.8 eV on Cr), from the harmonic vibrations at Γ and the Born charges", "program": "dft", "known_error": "In our tests of r²SCAN on 200 measured infrared and Raman lines of 41 crystals, half of the frequencies were within 1.6% and nine in ten within 7%, soft ones worst, but no intensity was compared with a measurement; none of those tests was on a magnet or was in PBEsol+U."}, "notes": ["By symmetry, the optical modes are 33Ag, seen in Raman spectra alone; and 30Au, seen in infrared spectra alone.", "Only a few kinds of bond are examined in naming a mode's motion, so it may also stretch others.", "The lines are at their harmonic, transverse frequencies. Stability away from Γ wasn't calculated. Intensities are areas, averaged over directions and for a mole of the formula as it's written. A relative one has the largest as 100, and is null where symmetry forbids the line. Only the main shares of the kinetic energy are given.", "The remaining notes are on the crystal's structure and ground state.", "r²SCAN+U can choose the wrong magnetic order, or give one to a crystal that really has none."], "caution": "The crystal's structure or ground state is in some doubt; see the notes after the results.", "values": {"infrared_active_lines": 30, "strongest_line_cm-1": null}, "structure": {"cell": {"a": 6.655, "b": 6.903, "c": 6.964, "alpha": 86, "beta": 62.92, "gamma": 83.82}, "sites": [["Ca", "2i", 0.2273, 0.4222, 0.2371], ["Ca", "2i", 0.2418, 0.8399, 0.8256], ["Cr", "2i", 0.2239, 0.934, 0.349], ["Cr", "2i", 0.3055, 0.3375, 0.7309], ["O", "2i", 0.0277, 0.8946, 0.6309], ["O", "2i", 0.1429, 0.1792, 0.9186], ["O", "2i", 0.1575, 0.4502, 0.6074], ["O", "2i", 0.2374, 0.7748, 0.1827], ["O", "2i", 0.3712, 0.5066, 0.8578], ["O", "2i", 0.3919, 0.1198, 0.2517], ["O", "2i", 0.4476, 0.7911, 0.4348]], "relaxed_in": "r²SCAN+U (U = 1 eV on Cr)", "starting_structure": "a guess, made by putting other elements into another crystal's structure, and relaxing or resizing it with learned potentials"}, "ground_state": {"method": "r²SCAN+U", "program": "dft", "energy_above_hull_meV_per_atom": 55, "magnetic_order": "ferromagnetic", "kind_of_order_is_decided_in_this_method": false}, "notes_on_the_results": {"notes": ["In r²SCAN+U the gap is under 0.3 eV, so the crystal was relaxed again in PBEsol+U, with a U of 2.8 eV on Cr. These results are for that crystal, and the structure that is given is the one from which it began. The new cell is 0.9% smaller, and its gap on the k-mesh is 0.16 eV. In PBEsol+U the least direct gap is only 0.29 eV, under our limit of 0.3 eV, below which the response to a field may not be converged. So the spectrum's numbers are only as calculated, and none but the number of lines counts as a value.", "The Born charges, as means over directions and each element's atoms, are 2.90 for Ca, 3.66 for Cr and −1.87 for O. A line's dipole needn't follow from the mean Born charges, since their principal values run from 2.32 to 3.42 for Ca, from 2.12 to 5.27 for Cr and from −4.16 to −0.65 for O.", "The highest longitudinal wave lies at 933 cm⁻¹.", "The remaining notes are on the crystal's structure and ground state.", "The magnetic order is undecided, since the lowest states are too close to rank with confidence.", "The gap depends on the order: in r²SCAN+U and on the same k-points, another state, with opposed spins and no net moment, has a gap that is 0.12 eV wider.", "In our tests on oxides of tetravalent or pentavalent Cr, so narrow a gap in r²SCAN with a U was typically a quarter of HSE06's. So it may be several times too narrow, though the only one that we could set against measurement was too wide."]}, "run_times": {"this_property": ["PBEsol+U single point, 4 runs (22 atoms, spin-polarised): from 8 s (3×3×3 k-mesh, light settings) to 18 s (36 k-points) on 4 vCPUs (AMD EPYC), summing to 52 s.", "PBEsol+U single point, 2 runs (22 atoms, spin-polarised): 33 s (192 k-points) and 38 s (180 k-points) on 16 vCPUs (Intel Xeon).", "PBEsol+U search for the lowest filling of the orbitals, 2 runs (22 atoms, 12 k-points, spin-polarised, light settings): 9 s to 1.8 min each on 4 vCPUs (AMD EPYC).", "PBEsol+U relaxation (22 atoms, 72 k-points, spin-polarised, 6 steps): 46 s on 16 vCPUs (Intel Xeon).", "PBEsol+U single point with band energies, 3 runs (22 atoms, 180 k-points, spin-polarised): from 21 s (bands at 52 k-points) to 51 s (bands at 30 k-points) on 16 vCPUs, summing to 1.8 min.", "PBEsol+U DFPT Γ-point phonons, permittivity and Born charges with their ground state (22 atoms, 180 k-points, further k-points of its own for the field's response, spin-polarised): 8.9 min on 16 vCPUs (AMD EPYC).", "Together these used 3.6 vCPU-hours."]}}